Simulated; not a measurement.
{"formula": "Cs2Pb2ICl5", "space_group": "Amm2", "property": "band gap", "method": {"name": "HSE06, without phonons or spin–orbit coupling, but for the values that name the coupling", "program": "dft", "known_error": "In our tests on 56 compounds of Tl, Pb or Bi, HSE06 without spin–orbit coupling missed the measured gap by 0.5 eV on average, and was usually too wide."}, "notes": ["The change that spin–orbit coupling makes to the gap is from HSE06 made self-consistent with it.", "If this is a halide perovskite, its gap with the coupling is far too narrow: in our tests by 0.5 eV with germanium, and in static cubic cells by 1.1 to 2.1 with tin and 1.5 with lead.", "Coordinates of k are in the reciprocal axes of the conventional cell."], "structure": {"cell": {"a": 5.687, "b": 11.85, "c": 11.07}, "sites": [["Cs", "2a", 0, 0, 0], ["Cs", "2a", 0, 0, 0.4677], ["Pb", "4e", 0.5, 0.2366, 0.2214], ["I", "2b", 0.5, 0, 0.7701], ["Cl", "2b", 0.5, 0, 0.1794], ["Cl", "4d", 0, 0.222, 0.2222], ["Cl", "4e", 0.5, 0.1935, 0.4705]], "relaxed_in": "r²SCAN+rVV10", "starting_structure": "a calculated one, made by putting other elements into a structure from the Materials Project or the Crystallography Open Database and relaxing it with the learned potential PET-OMat"}, "values": {"band_gap_eV": 2.75, "gap_type": "direct", "valence_top_at": "zone-boundary point k = (0.5, 0, 0)", "conduction_bottom_at": "zone-boundary point k = (0.5, 0, 0)", "least_direct_gap_eV": 2.75, "band_gap_with_spin_orbit_eV": 1.58, "least_direct_gap_with_spin_orbit_eV": 1.58}, "ground_state": {"method": "r²SCAN+rVV10", "program": "dft", "energy_above_hull_meV_per_atom": 32, "band_gap_eV": 2.41, "band_gap_with_spin_orbit_eV": 1.27, "magnetic_order": "none"}, "run_times": {"this_property": ["HSE06 single point with band energies, 2 runs (10 atoms): 18 s (12 k-points, bands at 2 k-points) and 20 s (36 k-points, bands at 3 k-points) on 16 vCPUs (Intel Xeon).", "HSE06+SOC single point with band energies (10 atoms, 12 k-points, bands at 2 k-points): 2.4 min on 16 vCPUs (Intel Xeon).", "Together these used 49 vCPU-minutes."]}}